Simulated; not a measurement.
{"step": "Ru(C6H6)* → Ru(cyclo[CCHCHCHCHCH])* + H*", "abbreviations": {"C6H6": "benzene, C6H6"}, "face": "CsCl-type RuSi(110)", "about": "Part of a network of reactions for the thermal atomic layer deposition of RuSi on itself. The slab was cut from the crystal at rev-vdW-DF2's lattice (a = 2.931 Å), and is 6.3 Å thick, with its lowest 50% of atoms held and Ru and Si outermost. In rev-vdW-DF2 it had the lowest surface energy of 8 endings of 5 low-index faces that aren't polar, each in its smallest cell, at chemical potentials midway between those of the film's equilibria with its two neighbouring solids. In rev-vdW-DF2's tests of this slab with Cl, CO and an adatom, a finer k-mesh than the energies' moved an energy of adsorption by up to 0.03 eV (1.5%), a wider cell (where the site was the same) by 0.02 eV (1.1%), and more held layers by 0.04 eV (2.2%), where the percentages are of those energies' mean size. The film is taken to be this form of the crystal, though it may grow in another, or be amorphous.", "method": "Plane-wave PAW DFT in our DFT code. rev-vdW-DF2 made the structures and vibrations, from starts that learned potentials proposed, and r²SCAN+rVV10, optB88-vdW and RPBE are single points on those structures. optB88-vdW is close kin to rev-vdW-DF2, so their agreement shows little, and RPBE has no dispersion, so it binds large fragments too weakly. A star marks what is adsorbed. Each fragment is alone in its cell on a clean face, where a film that grows is crowded and rough. Energies are electronic, with no zero-point energy unless they say so. The slab is Ru32Si32, with its lowest 32 atoms held, in a cell of 0.97 nm² by 25 Å, with a dipole correction. Its k-mesh is 2×2 shifted for structures and 3×3 for energies, which are extrapolated from a Gaussian smearing of 0.2 eV. Each energy had a search for lower electronic states. rev-vdW-DF2's also tested for a magnet, and the other methods have spin only where it found one. Wavenumbers are with the slab held still, so by the reduced mass the stretch of a bond to one of its atoms is too low, by up to about half where that atom is much the lighter. Reactants and products are each at their lowest found, and apart, from runs that aren't among those timed here. Atoms count as bonded within 1.22 times the sum of their covalent radii plus 0.1 Å, and hollows of different stacking aren't told apart.", "search": "The learned potential PET-MAD began 18 scans and 40 guesses with the bonds half made, and refined the lowest, which it also tried at 24 other places. Another learned potential climbed from 32 copies of the lowest tops. DFT tried 4 of the lowest paths, and a lower one may exist. Moves between sites and conformers are taken to be faster than the step. One calculator jumped between all these structures, which is the likely cause of any warning on its trajectory's energy.", "known_errors": ["Against 15 barriers of small molecules on Ru, Rh, Ir and NiAl, derived from measurements (three are those of functionals that match molecular beams, one of them RPBE), the mean absolute error was 0.41 eV (46% of the mean size) in rev-vdW-DF2, 0.50 (55%) in r²SCAN+rVV10, 0.35 (39%) in optB88-vdW and 0.16 (18%) in RPBE. On average rev-vdW-DF2 put the 7 from the gas 0.56 eV (77%) too low, the 5 splittings on the surface 0.29 eV (31%) too low and the 3 recombinations 0.28 eV (22%) too high. In rev-vdW-DF2, 29 differences between them of over 0.2 eV (0.87 on average) were 58% off, and 86% had the right sign. So rev-vdW-DF2 missed our pass mark (0.2 eV and 25%, with differences under 50% off and 85% right in sign). RPBE met it. Trends between faces are barely tested. No measured case had a halogen, a precursor or a large ligand, or was on Mo or a silicide.", "In all 26 whole reactions that were checked against tabulated enthalpies (of metal halides, carbonyls and RuO₄), all four methods put the way from the gaseous precursor to the film too far uphill, by a mean 1.6 to 1.9 eV a molecule (47% to 57% of the mean size). Their spread doesn't show this error, and how it's shared among the steps is unknown.", "A random 162 steps were searched again on PET-MAD alone, about three times as hard and from another seed. In rev-vdW-DF2 its top was over 0.1 eV lower (about 14% of a typical barrier) in 24, and that much higher in 11. Only 10 of the lower ones were converged saddles that lead to the products, and those were at most 0.5 eV lower.", "As a test of the program alone, VASP made r²SCAN+rVV10 single points on the same structures for 1099 steps of smaller fragments without spin. Its barriers differed from our DFT code's by a mean 0.004 eV (0.6% of their mean size), and by at most 0.03."], "outcome": "The top is a saddle that was converged on DFT's forces, with a negative curvature along its mode. DFT relaxations from its two sides gave the structures before and after it. Those could stop at 0.05 eV/Å, so either may be a shelf and no true minimum.", "top_above_the_reactants_eV": {"rev-vdW-DF2": 1.7, "r²SCAN+rVV10": 1.88, "optB88-vdW": 1.78, "RPBE": 2.01, "range": "0.31 eV, 17% of their mean size (0.18 eV without RPBE)"}, "reaction_energy_eV": {"rev-vdW-DF2": 1.34, "r²SCAN+rVV10": 1.43, "optB88-vdW": 1.44, "RPBE": 1.68, "range": "0.34 eV, 23% of their mean size (0.10 eV without RPBE)", "signs": "agree"}, "rates": {"about": "By transition-state theory, at kT/h over the highest in free energy of the top and the two sides, with no tunnelling, diffusion or count of equivalent paths. Where two fragments meet, a constant is per site, and is to be multiplied by both coverages. The adsorbate's atoms vibrate harmonically on a rigid slab, with imaginary modes and those under 50 cm⁻¹ raised to that, which understates the entropy of what is loosely bound.", "°C": [200, 300, 400], "forward": {"rev-vdW-DF2_zero_point_change_to_the_top_eV": -0.18, "rev-vdW-DF2_prefactor_over_the_top_at_300_°C_per_s": "1.3e+12", "log10_rate_constant_per_s": {"rev-vdW-DF2": [-4.2, -1.3, 0.7], "r²SCAN+rVV10": [-6.1, -2.9, -0.6], "optB88-vdW": [-5.0, -2.0, 0.2], "RPBE": [-7.5, -4.0, -1.6], "range": [3.3, 2.7, 2.3], "range_without_RPBE": [1.9, 1.6, 1.3]}}, "backward": {"rev-vdW-DF2_zero_point_change_to_the_top_eV": 0.0, "rev-vdW-DF2_prefactor_over_the_top_at_300_°C_per_s": "3.2e+12", "log10_rate_constant_per_s": {"rev-vdW-DF2": [8.6, 9.3, 9.8], "r²SCAN+rVV10": [7.7, 8.6, 9.2], "optB88-vdW": [8.9, 9.6, 10.0], "RPBE": [9.0, 9.6, 10.0], "range": [1.3, 1.0, 0.8], "range_without_RPBE": [1.2, 1.0, 0.8]}}}, "in_rev-vdW-DF2": {"apart": {"Ru(C6H6)*": "Ru to 2 Ru and 2 Si", "Ru(cyclo[CCHCHCHCHCH])*": "Ru to 2 Ru and 2 Si; C to 1 Ru", "H*": "H to 1 Ru"}, "along_the_path": {"before": {"eV_against_the_top_on_the_structures_mesh": -1.7, "parting_C10–H11_Å": 1.09, "bonded": "Ru to 2 Ru and 2 Si"}, "top": {"eV_against_the_top_on_the_structures_mesh": 0.0, "parting_C10–H11_Å": 1.67, "bonded": "Ru to 2 Ru and 2 Si; C to 1 Ru; H to 1 Ru"}, "after": {"eV_against_the_top_on_the_structures_mesh": -0.15, "parting_C10–H11_Å": 2.36, "bonded": "Ru to 2 Ru and 2 Si; C to 1 Ru; H to 1 Ru"}}, "at_the_top": {"bonds_to_the_slab_Å": {"Ru1–Si(s)": [2.35, 2.36], "Ru1–Ru(s)": [2.76, 3.0], "C10–Ru(s)": [2.22], "H11–Ru(s)": [1.64]}, "own_bonds_Å": {"Ru1–C2": 2.3, "Ru1–C4": 2.27, "C2–C4": 1.42, "Ru1–C6": 2.25, "C4–C6": 1.42, "Ru1–C8": 2.24, "C6–C8": 1.43, "Ru1–C10": 2.23, "C8–C10": 1.44, "Ru1–C12": 2.29, "C2–C12": 1.42, "C10–C12": 1.44}, "bader_charge_e": -0.38, "bader_charges_e": {"Ru1": -0.06, "C2": -0.07, "C4": -0.08, "C6": -0.08, "C8": -0.07, "C10": -0.19, "C12": -0.07}, "work_function_eV": {"clean": 5.14, "with_it": 4.09}, "d_band_centre_of_the_bonded_atoms_when_clean_eV": -1.33, "largest_move_of_a_slab_atom_Å": 0.35, "wavenumbers_cm-1": "694i 75 103 120 156 176 189 287 295 331 398 415 445 587 590 598 764 832 861 898 917 948 967 997 1023 1122 1142 1255 1320 1368 1395 1449 1456 1854 3053 3083 3091 3095 3112", "structure_Å": "Ru1 0.00 0.00 1.80; C2 -1.29 -0.59 3.60; H3 -2.26 -0.18 3.91; C4 -0.09 -0.01 4.07; H5 -0.10 0.84 4.75; C6 1.14 -0.59 3.64; H7 2.10 -0.18 3.98; C8 1.16 -1.68 2.72; H9 2.13 -2.09 2.43; C10 -0.05 -2.20 2.14; H11 0.08 -3.82 1.73; C12 -1.27 -1.68 2.69; H13 -2.23 -2.06 2.34; Si(s) -0.95 -0.85 -0.17; Si(s) 0.89 1.61 0.33; Ru(s) -1.70 1.55 -0.12; Ru(s) 1.71 -0.85 -0.20; Ru(s) 0.02 -3.25 0.19"}}, "run_times": ["a search for a fragment's poses with the learned potential PET-MAD (77 atoms): 521 s on 16 vCPUs (AMD EPYC).", "a search for a step's saddles with the learned potential PET-MAD (77 atoms): 420 s on 16 vCPUs (AMD EPYC).", "rev-vdW-DF2 search for a saddle and its ends in our DFT code, with the learned potential PET-MAD choosing the steps, 2 runs (77 atoms): 313 to 554 s each on 16 vCPUs (AMD EPYC).", "rev-vdW-DF2 relaxation of a slab in our DFT code (64 atoms): 22 s on 16 vCPUs (AMD EPYC).", "rev-vdW-DF2 single point on a slab in our DFT code, with a search for lower electronic states, 3 runs (64 to 77 atoms): 13 to 181 s each on 16 vCPUs (AMD EPYC).", "r²SCAN+rVV10 single point on a slab in our DFT code, with a search for lower electronic states, 2 runs (64 to 77 atoms): 79 to 88 s each on 16 vCPUs (AMD EPYC).", "optB88-vdW single point on a slab in our DFT code, with a search for lower electronic states, 2 runs (64 to 77 atoms): 22 to 42 s each on 16 vCPUs (AMD EPYC).", "RPBE single point on a slab in our DFT code, with a search for lower electronic states, 2 runs (64 to 77 atoms): 19 to 23 s each on 16 vCPUs (AMD EPYC).", "searches for saddles and their ends with a learned potential, and not DFT (77 atoms): 26 s on one shared H100.", "rev-vdW-DF2 force constants of an adsorbate by finite differences in our DFT code, 3 runs (77 atoms): 247 to 338 s each on 16 vCPUs (AMD EPYC)."]}